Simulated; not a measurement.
{"series": "Ions by the loss of X from SiHX2, in the gas", "what_changes": "the ligand X", "about": "These values are gathered from the members' own records, and the series may have further members that aren't given here. A pair of members is compared in the methods that have both. The methods disagree on it if two put it in opposite orders, each by more than any stated margin, and it's otherwise too close to tell if one is within that margin. Signs are counted likewise. A percentage is null where the mean size is within the margin. Agreement between methods doesn't show that they're right.", "quantities": [{"quantity": "the threshold at 0 K of dissociative attachment, with the electron on what is lost, in eV", "methods_and_checks": ["A threshold is the least energy that an electron has to bring for the parts at rest, with no barrier or resonance calculated, and a negative one means that the step gives out energy. Single points in PySCF, in a triple-zeta basis with diffuse functions (quadruple zeta for CCSD(T)), on ωB97X-D3(BJ) structures, with a shared spin–orbit shift and, unless the value is vertical, zero-point energy. A member may never have been made. Each ion has the lowest form that any start reached. Other isomers weren't searched for, and may lie lower. Thresholds of attachment aren't checked against measurements."], "members": [{"member": "e⁻ + SiHMe2 → SiHMe + CH3⁻ (X = Me)", "ωB97M-V": 2.58, "PBE0-D3(BJ)": 2.96, "r²SCAN-D4": 3.0, "B2GP-PLYP-D3(BJ)": 2.8, "CCSD(T)": 2.64}, {"member": "e⁻ + SiHEt2 → SiHEt + C2H5⁻ (X = Et)", "ωB97M-V": 2.68, "PBE0-D3(BJ)": 3.03, "r²SCAN-D4": 3.05, "B2GP-PLYP-D3(BJ)": 2.95, "CCSD(T)": 2.8}, {"member": "e⁻ + SiH(SiH3)2 → SiH3SiH + SiH3⁻ (X = SiH3, silyl)", "ωB97M-V": 1.01, "PBE0-D3(BJ)": 1.42, "r²SCAN-D4": 1.49, "B2GP-PLYP-D3(BJ)": 1.38, "CCSD(T)": 1.16}, {"member": "e⁻ + SiHF2 → SiHF + F⁻ (X = F)", "ωB97M-V": 1.71, "PBE0-D3(BJ)": 2.01, "r²SCAN-D4": 2.21, "B2GP-PLYP-D3(BJ)": 1.89, "CCSD(T)": 1.84}, {"member": "e⁻ + SiHCl2 → SiHCl + Cl⁻ (X = Cl)", "ωB97M-V": -0.34, "PBE0-D3(BJ)": 0.01, "r²SCAN-D4": 0.11, "B2GP-PLYP-D3(BJ)": -0.14, "CCSD(T)": -0.24}, {"member": "e⁻ + SiHBr2 → SiHBr + Br⁻ (X = Br)", "ωB97M-V": -0.76, "PBE0-D3(BJ)": -0.42, "r²SCAN-D4": -0.33, "B2GP-PLYP-D3(BJ)": -0.55, "CCSD(T)": -0.7}, {"member": "e⁻ + SiHI2 → SiHI + I⁻ (X = I)", "ωB97M-V": -1.2, "PBE0-D3(BJ)": -0.83, "r²SCAN-D4": -0.79, "B2GP-PLYP-D3(BJ)": -0.94, "CCSD(T)": -1.13}, {"member": "e⁻ + SiH(NH2)2 → SiH(NH2) + NH2⁻ (X = NH2, amido)", "ωB97M-V": 1.99, "PBE0-D3(BJ)": 2.33, "r²SCAN-D4": 2.37, "B2GP-PLYP-D3(BJ)": 2.16, "CCSD(T)": 2.01}, {"member": "e⁻ + SiH(NHtBu)2 → SiH(NHtBu) + NHtBu⁻ (X = NHtBu, tert-butylamido)", "ωB97M-V": 1.62, "PBE0-D3(BJ)": 1.92, "r²SCAN-D4": 1.9, "B2GP-PLYP-D3(BJ)": 1.78}, {"member": "e⁻ + SiH(NMe2)2 → SiH(NMe2) + NMe2⁻ (X = NMe2, dimethylamido)", "ωB97M-V": 1.6, "PBE0-D3(BJ)": 1.85, "r²SCAN-D4": 1.84, "B2GP-PLYP-D3(BJ)": 1.77, "CCSD(T)": 1.68}, {"member": "e⁻ + SiH(NEt2)2 → SiH(NEt2) + NEt2⁻ (X = NEt2, diethylamido)", "ωB97M-V": 1.38, "PBE0-D3(BJ)": 1.64, "r²SCAN-D4": 1.6, "B2GP-PLYP-D3(BJ)": 1.54}, {"member": "e⁻ + SiH(OH)2 → SiH(OH) + OH⁻ (X = OH, hydroxo)", "ωB97M-V": 2.09, "PBE0-D3(BJ)": 2.42, "r²SCAN-D4": 2.54, "B2GP-PLYP-D3(BJ)": 2.25, "CCSD(T)": 2.14}, {"member": "e⁻ + SiH(OMe)2 → SiH(OMe) + OCH3⁻ (X = OMe, methoxo)", "ωB97M-V": 1.68, "PBE0-D3(BJ)": 1.92, "r²SCAN-D4": 2.02, "B2GP-PLYP-D3(BJ)": 1.89, "CCSD(T)": 1.79}, {"member": "e⁻ + SiH(OEt)2 → SiH(OEt) + OEt⁻ (X = OEt, ethoxo)", "ωB97M-V": 1.56, "PBE0-D3(BJ)": 1.81, "r²SCAN-D4": 1.89, "B2GP-PLYP-D3(BJ)": 1.76, "CCSD(T)": 1.67}], "agreement": {"margin": 0.05, "all methods": {"on_each_member's_sign": {"agree": 13, "disagree": 1}, "on_each_pair's_order": {"agree": 85, "disagree": 0, "too_close_to_tell": 6}}, "PBE0-D3(BJ) against ωB97M-V": {"on_each_member's_sign": {"agree": 13, "disagree": 0, "too_close_to_tell": 1}, "on_each_pair's_order": {"agree": 87, "disagree": 0, "too_close_to_tell": 4}, "mean_difference": 0.319, "mean_absolute_difference_as_percent_of_the_mean_size": 20.1, "mean_absolute_difference_in_changes_between_members_as_percent_of_their_mean_size": 4.9}, "r²SCAN-D4 against ωB97M-V": {"on_each_member's_sign": {"agree": 13, "disagree": 1}, "on_each_pair's_order": {"agree": 86, "disagree": 0, "too_close_to_tell": 5}, "mean_difference": 0.379, "mean_absolute_difference_as_percent_of_the_mean_size": 23.9, "mean_absolute_difference_in_changes_between_members_as_percent_of_their_mean_size": 7.9}, "B2GP-PLYP-D3(BJ) against ωB97M-V": {"on_each_member's_sign": {"agree": 14, "disagree": 0}, "on_each_pair's_order": {"agree": 87, "disagree": 0, "too_close_to_tell": 4}, "mean_difference": 0.21, "mean_absolute_difference_as_percent_of_the_mean_size": 13.2, "mean_absolute_difference_in_changes_between_members_as_percent_of_their_mean_size": 4.6}, "CCSD(T) against ωB97M-V": {"on_each_member's_sign": {"agree": 12, "disagree": 0}, "on_each_pair's_order": {"agree": 64, "disagree": 0, "too_close_to_tell": 2}, "mean_difference": 0.0883, "mean_absolute_difference_as_percent_of_the_mean_size": 5.5, "mean_absolute_difference_in_changes_between_members_as_percent_of_their_mean_size": 3.1}}}, {"quantity": "the threshold at 0 K of dissociative ionisation, in eV", "methods_and_checks": ["A threshold is the least energy that an electron has to bring for the parts at rest, with no barrier or resonance calculated, and a negative one means that the step gives out energy. Single points in PySCF, in a triple-zeta basis with diffuse functions (quadruple zeta for CCSD(T)), on ωB97X-D3(BJ) structures, with a shared spin–orbit shift and, unless the value is vertical, zero-point energy. A member may never have been made. Each ion has the lowest form that any start reached. Other isomers weren't searched for, and may lie lower. The check that follows covers only the members that are marked as within it. On 16 measured thresholds of dissociative ionisation (of halomethanes, three hydrides and three carbonyls), ωB97M-V is off by a mean of 0.25 eV (2.1%), which passes the limit of 3% that was set beforehand, as do its trends."], "members": [{"member": "e⁻ + SiHMe2 → SiHMe⁺ + CH3 + 2 e⁻ (X = Me)", "ωB97M-V": 10.94, "PBE0-D3(BJ)": 11.05, "r²SCAN-D4": 10.95, "B2GP-PLYP-D3(BJ)": 10.93, "CCSD(T)": 11.08}, {"member": "e⁻ + SiHEt2 → SiHEt⁺ + C2H5 + 2 e⁻ (X = Et)", "ωB97M-V": 10.5, "PBE0-D3(BJ)": 10.52, "r²SCAN-D4": 10.4, "B2GP-PLYP-D3(BJ)": 10.55, "CCSD(T)": 10.68}, {"member": "e⁻ + SiH(SiH3)2 → SiH3SiH⁺ + SiH3 + 2 e⁻ (X = SiH3, silyl)", "ωB97M-V": 10.7, "PBE0-D3(BJ)": 10.88, "r²SCAN-D4": 10.86, "B2GP-PLYP-D3(BJ)": 10.74, "CCSD(T)": 10.84}, {"member": "e⁻ + SiHF2 → SiHF⁺ + F + 2 e⁻ (X = F)", "ωB97M-V": 14.49, "PBE0-D3(BJ)": 14.55, "r²SCAN-D4": 14.71, "B2GP-PLYP-D3(BJ)": 14.57, "CCSD(T)": 14.68}, {"member": "e⁻ + SiHCl2 → SiHCl⁺ + Cl + 2 e⁻ (X = Cl)", "ωB97M-V": 12.38, "PBE0-D3(BJ)": 12.52, "r²SCAN-D4": 12.58, "B2GP-PLYP-D3(BJ)": 12.38, "CCSD(T)": 12.46}, {"member": "e⁻ + SiHBr2 → SiHBr⁺ + Br + 2 e⁻ (X = Br)", "ωB97M-V": 11.48, "PBE0-D3(BJ)": 11.71, "r²SCAN-D4": 11.76, "B2GP-PLYP-D3(BJ)": 11.56, "CCSD(T)": 11.59}, {"member": "e⁻ + SiHI2 → SiHI⁺ + I + 2 e⁻ (X = I)", "ωB97M-V": 10.53, "PBE0-D3(BJ)": 10.78, "r²SCAN-D4": 10.76, "B2GP-PLYP-D3(BJ)": 10.61, "CCSD(T)": 10.58}, {"member": "e⁻ + SiH(NH2)2 → SiH(NH2)⁺ + NH2 + 2 e⁻ (X = NH2, amido)", "ωB97M-V": 11.14, "PBE0-D3(BJ)": 11.2, "r²SCAN-D4": 11.13, "B2GP-PLYP-D3(BJ)": 11.14, "CCSD(T)": 11.22}, {"member": "e⁻ + SiH(NHtBu)2 → SiH(NHtBu)⁺ + NHtBu + 2 e⁻ (X = NHtBu, tert-butylamido)", "ωB97M-V": 10.33, "PBE0-D3(BJ)": 10.3, "r²SCAN-D4": 10.2, "B2GP-PLYP-D3(BJ)": 10.32}, {"member": "e⁻ + SiH(NMe2)2 → SiH(NMe2)⁺ + NMe2 + 2 e⁻ (X = NMe2, dimethylamido)", "ωB97M-V": 10.17, "PBE0-D3(BJ)": 10.17, "r²SCAN-D4": 10.05, "B2GP-PLYP-D3(BJ)": 10.15, "CCSD(T)": 10.27}, {"member": "e⁻ + SiH(NEt2)2 → SiH(NEt2)⁺ + NEt2 + 2 e⁻ (X = NEt2, diethylamido)", "ωB97M-V": 9.9, "PBE0-D3(BJ)": 9.86, "r²SCAN-D4": 9.73, "B2GP-PLYP-D3(BJ)": 9.91}, {"member": "e⁻ + SiH(OH)2 → SiH(OH)⁺ + OH + 2 e⁻ (X = OH, hydroxo)", "ωB97M-V": 12.51, "PBE0-D3(BJ)": 12.58, "r²SCAN-D4": 12.63, "B2GP-PLYP-D3(BJ)": 12.57, "CCSD(T)": 12.69}, {"member": "e⁻ + SiH(OMe)2 → SiH(OMe)⁺ + OCH3 + 2 e⁻ (X = OMe, methoxo)", "ωB97M-V": 11.57, "PBE0-D3(BJ)": 11.59, "r²SCAN-D4": 11.59, "B2GP-PLYP-D3(BJ)": 11.67, "CCSD(T)": 11.8}, {"member": "e⁻ + SiH(OEt)2 → SiH(OEt)⁺ + OEt + 2 e⁻ (X = OEt, ethoxo)", "note": "OEt keeps 1 imaginary mode, of up to 64i cm⁻¹, which pushing the atoms that way didn't remove.", "ωB97M-V": 11.41, "PBE0-D3(BJ)": 11.42, "r²SCAN-D4": 11.41, "B2GP-PLYP-D3(BJ)": 11.52, "CCSD(T)": 11.67}], "agreement": {"margin": 0.05, "all methods": {"on_each_member's_sign": {"agree": 14, "disagree": 0}, "on_each_pair's_order": {"agree": 87, "disagree": 3, "too_close_to_tell": 1}}, "PBE0-D3(BJ) against ωB97M-V": {"on_each_member's_sign": {"agree": 14, "disagree": 0}, "on_each_pair's_order": {"agree": 89, "disagree": 1, "too_close_to_tell": 1}, "mean_difference": 0.0771, "mean_absolute_difference_as_percent_of_the_mean_size": 0.8, "mean_absolute_difference_in_changes_between_members_as_percent_of_their_mean_size": 8.2}, "r²SCAN-D4 against ωB97M-V": {"on_each_member's_sign": {"agree": 14, "disagree": 0}, "on_each_pair's_order": {"agree": 88, "disagree": 1, "too_close_to_tell": 2}, "mean_difference": 0.0507, "mean_absolute_difference_as_percent_of_the_mean_size": 1.1, "mean_absolute_difference_in_changes_between_members_as_percent_of_their_mean_size": 13.7}, "B2GP-PLYP-D3(BJ) against ωB97M-V": {"on_each_member's_sign": {"agree": 14, "disagree": 0}, "on_each_pair's_order": {"agree": 89, "disagree": 0, "too_close_to_tell": 2}, "mean_difference": 0.0407, "mean_absolute_difference_as_percent_of_the_mean_size": 0.4, "mean_absolute_difference_in_changes_between_members_as_percent_of_their_mean_size": 4.1}, "CCSD(T) against ωB97M-V": {"on_each_member's_sign": {"agree": 12, "disagree": 0}, "on_each_pair's_order": {"agree": 64, "disagree": 1, "too_close_to_tell": 1}, "mean_difference": 0.145, "mean_absolute_difference_as_percent_of_the_mean_size": 1.3, "mean_absolute_difference_in_changes_between_members_as_percent_of_their_mean_size": 5.9}}}, {"quantity": "the threshold at 0 K of dissociative attachment, with the electron on what remains, in eV", "methods_and_checks": ["A threshold is the least energy that an electron has to bring for the parts at rest, with no barrier or resonance calculated, and a negative one means that the step gives out energy. Single points in PySCF, in a triple-zeta basis with diffuse functions (quadruple zeta for CCSD(T)), on ωB97X-D3(BJ) structures, with a shared spin–orbit shift and, unless the value is vertical, zero-point energy. A member may never have been made. Each ion has the lowest form that any start reached. Other isomers weren't searched for, and may lie lower. Thresholds of attachment aren't checked against measurements."], "members": [{"member": "e⁻ + SiHMe2 → SiHMe⁻ + CH3 (X = Me)", "ωB97M-V": 2.04, "PBE0-D3(BJ)": 2.05, "r²SCAN-D4": 1.91, "B2GP-PLYP-D3(BJ)": 2.08, "CCSD(T)": 1.99}, {"member": "e⁻ + SiHEt2 → SiHEt⁻ + C2H5 (X = Et)", "ωB97M-V": 1.77, "PBE0-D3(BJ)": 1.76, "r²SCAN-D4": 1.61, "B2GP-PLYP-D3(BJ)": 1.83, "CCSD(T)": 1.75}, {"member": "e⁻ + SiH(SiH3)2 → SiH3SiH⁻ + SiH3 (X = SiH3, silyl)", "ωB97M-V": 0.93, "PBE0-D3(BJ)": 0.97, "r²SCAN-D4": 0.86, "B2GP-PLYP-D3(BJ)": 1.05, "CCSD(T)": 0.93}, {"member": "e⁻ + SiHF2 → SiHF⁻ + F (X = F)", "ωB97M-V": 4.42, "PBE0-D3(BJ)": 4.35, "r²SCAN-D4": 4.53, "B2GP-PLYP-D3(BJ)": 4.56, "CCSD(T)": 4.51}, {"member": "e⁻ + SiHCl2 → SiHCl⁻ + Cl (X = Cl)", "ωB97M-V": 2.2, "PBE0-D3(BJ)": 2.24, "r²SCAN-D4": 2.31, "B2GP-PLYP-D3(BJ)": 2.25, "CCSD(T)": 2.15}, {"member": "e⁻ + SiHBr2 → SiHBr⁻ + Br (X = Br)", "ωB97M-V": 1.27, "PBE0-D3(BJ)": 1.43, "r²SCAN-D4": 1.5, "B2GP-PLYP-D3(BJ)": 1.42, "CCSD(T)": 1.27}, {"member": "e⁻ + SiHI2 → SiHI⁻ + I (X = I)", "ωB97M-V": 0.32, "PBE0-D3(BJ)": 0.54, "r²SCAN-D4": 0.54, "B2GP-PLYP-D3(BJ)": 0.53, "CCSD(T)": 0.33}, {"member": "e⁻ + SiH(NH2)2 → SiH(NH2)⁻ + NH2 (X = NH2, amido)", "ωB97M-V": 2.82, "PBE0-D3(BJ)": 2.8, "r²SCAN-D4": 2.75, "B2GP-PLYP-D3(BJ)": 2.91, "CCSD(T)": 2.8}, {"member": "e⁻ + SiH(NHtBu)2 → SiH(NHtBu)⁻ + NHtBu (X = NHtBu, tert-butylamido)", "ωB97M-V": 2.45, "PBE0-D3(BJ)": 2.42, "r²SCAN-D4": 2.33, "B2GP-PLYP-D3(BJ)": 2.57}, {"member": "e⁻ + SiH(NMe2)2 → SiH(NMe2)⁻ + NMe2 (X = NMe2, dimethylamido)", "ωB97M-V": 2.08, "PBE0-D3(BJ)": 2.06, "r²SCAN-D4": 1.96, "B2GP-PLYP-D3(BJ)": 2.22, "CCSD(T)": 2.13}, {"member": "e⁻ + SiH(NEt2)2 → SiH(NEt2)⁻ + NEt2 (X = NEt2, diethylamido)", "ωB97M-V": 2.04, "PBE0-D3(BJ)": 2.01, "r²SCAN-D4": 1.91, "B2GP-PLYP-D3(BJ)": 2.19}, {"member": "e⁻ + SiH(OH)2 → SiH(OH)⁻ + OH (X = OH, hydroxo)", "ωB97M-V": 3.58, "PBE0-D3(BJ)": 3.53, "r²SCAN-D4": 3.59, "B2GP-PLYP-D3(BJ)": 3.71, "CCSD(T)": 3.62}, {"member": "e⁻ + SiH(OMe)2 → SiH(OMe)⁻ + OCH3 (X = OMe, methoxo)", "ωB97M-V": 2.87, "PBE0-D3(BJ)": 2.78, "r²SCAN-D4": 2.81, "B2GP-PLYP-D3(BJ)": 3.08, "CCSD(T)": 2.98}, {"member": "e⁻ + SiH(OEt)2 → SiH(OEt)⁻ + OEt (X = OEt, ethoxo)", "note": "OEt keeps 1 imaginary mode, of up to 64i cm⁻¹, which pushing the atoms that way didn't remove.", "ωB97M-V": 2.84, "PBE0-D3(BJ)": 2.77, "r²SCAN-D4": 2.8, "B2GP-PLYP-D3(BJ)": 3.06, "CCSD(T)": 2.98}], "agreement": {"margin": 0.05, "all methods": {"on_each_member's_sign": {"agree": 14, "disagree": 0}, "on_each_pair's_order": {"agree": 83, "disagree": 0, "too_close_to_tell": 8}}, "PBE0-D3(BJ) against ωB97M-V": {"on_each_member's_sign": {"agree": 14, "disagree": 0}, "on_each_pair's_order": {"agree": 85, "disagree": 0, "too_close_to_tell": 6}, "mean_difference": 0.00571, "mean_absolute_difference_as_percent_of_the_mean_size": 2.7, "mean_absolute_difference_in_changes_between_members_as_percent_of_their_mean_size": 7.7}, "r²SCAN-D4 against ωB97M-V": {"on_each_member's_sign": {"agree": 14, "disagree": 0}, "on_each_pair's_order": {"agree": 84, "disagree": 0, "too_close_to_tell": 7}, "mean_difference": -0.0157, "mean_absolute_difference_as_percent_of_the_mean_size": 5.0, "mean_absolute_difference_in_changes_between_members_as_percent_of_their_mean_size": 12.3}, "B2GP-PLYP-D3(BJ) against ωB97M-V": {"on_each_member's_sign": {"agree": 14, "disagree": 0}, "on_each_pair's_order": {"agree": 84, "disagree": 0, "too_close_to_tell": 7}, "mean_difference": 0.131, "mean_absolute_difference_as_percent_of_the_mean_size": 5.8, "mean_absolute_difference_in_changes_between_members_as_percent_of_their_mean_size": 5.6}, "CCSD(T) against ωB97M-V": {"on_each_member's_sign": {"agree": 12, "disagree": 0}, "on_each_pair's_order": {"agree": 61, "disagree": 0, "too_close_to_tell": 5}, "mean_difference": 0.025, "mean_absolute_difference_as_percent_of_the_mean_size": 2.1, "mean_absolute_difference_in_changes_between_members_as_percent_of_their_mean_size": 5.4}}}]}